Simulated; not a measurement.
{"formula": "Li2MnSnS4", "space_group": "Pna2_1", "property": "lattice thermal conductivity", "of": {"temperature_K": 600}, "method": {"name": "the phonons' Boltzmann equation with three-phonon, four-phonon and isotope scattering but none by spins, and wave-like tunnelling between branches, on forces from r²SCAN", "program": "The DFT code, phono3py 4.13 and FourPhonon 1.3, with our own scripts for the force constants", "known_error": "In our tests near 300 K, some in PBEsol, crystals that were too anharmonic for this method or had imaginary modes came out at 0.3 to 4 times the measured value."}, "notes": ["The crystal is taken as perfectly ordered, and any mixing of its elements on one kind of site, as in a solid solution, would usually lower the conductivity, and greatly if their masses differ widely.", "The forces are those of the antiferromagnetic state that was calculated, at 0 K. Heat that the spins carry is left out, and so is their scattering of phonons. That scattering would lower the lattice's part, above all where the spins are disordered. In our test at 300 K, MnF₂, MnO and MnTe, and NiO and Fe₂O₃ with a U, came out at 0.7 to 1.4 times their measured conductivities, but Cr₂O₃ at 3.4 times.", "This cell is nearly made up of copies of a smaller one, whose branches it folds together, so tunnelling's share isn't settled. In our test, on structures that a learned potential relaxed and with its forces, practically pure MgO, Si and AlN in cells of 16 to 64 atoms got 11 to 25% less conductivity than in their own cells, and up to 22% of it counted as tunnelling, against under 1%.", "An element's sites are numbered in the order in which the structure lists them.", "Wavevectors q are in the reciprocal axes of the conventional cell.", "The values leave out spin–orbit coupling.", "The remaining notes are on the crystal's structure and ground state.", "r²SCAN can choose the wrong magnetic order, or give one to a crystal that really has none."], "caution": "Some of these results are doubtful; see the notes after them.", "values": {"conductivity_W_per_m_K": null}, "structure": {"cell": {"a": 13.689, "b": 8.01, "c": 6.45}, "sites": [["Li", "4a", 0.0803, 0.2467, 0], ["Li", "4a", 0.1648, 0.9977, 0.4978], ["Mn", "4a", 0.1657, 0.4935, 0.4969], ["Sn", "4a", 0.0852, 0.7441, 0.9961], ["S", "4a", 0.0804, 0.2478, 0.6189], ["S", "4a", 0.0887, 0.7439, 0.6226], ["S", "4a", 0.1669, 0.4983, 0.1215], ["S", "4a", 0.1668, 0.9916, 0.1184]], "relaxed_in": "r²SCAN", "starting_structure": "a calculated one from the Materials Project"}, "ground_state": {"method": "r²SCAN", "program": "dft", "energy_above_hull_meV_per_atom": 0, "magnetic_order": "antiferromagnetic"}, "notes_on_the_results": {"notes": ["The conductivity isn't settled, since in displacements as large as thermal motion's at 600 K the cubic forces are 31.7% of the harmonic ones, and we trust force constants of the lattice at rest only up to 30%. Its phonons' widths are on average 3.7% of their frequencies. The fitted force constants give no imaginary phonon.", "The solution itself came to 2.62 W/(m K), as a mean over directions. That and the figures below may be far off, and count as no values. In our tests, crystals that were too anharmonic mostly came out at 0.4 to 0.9 times their measured conductivities, but CuI at 4 times. The force constants were fitted to the forces in 70 randomly displaced supercells, with Born charges found by perturbation theory with PBEsol+U, on the crystal as relaxed in that, with a U of 3.9 eV on Mn.", "By direction, the solution came to 2.16 W/(m K) along a, 2.48 along b and 3.23 along c.", "The heat capacity is 1.81 MJ/(m³ K). In displacements as large as classical thermal motion's, the cubic forces are 32% of the harmonic ones. The strongest bonds set that figure, which says little of a loosely held atom. Over all the modes, most of which carry little heat, the phonons' widths are on average 3.7% of their frequencies, and would be 1.5% without four-phonon scattering. Four-phonon collisions make 20% of the scattering of those that carry the heat.", "Half of the heat is carried by phonons below 38 cm⁻¹, and nine tenths below 82, in a spectrum that reaches 411 and whose widest gap runs from 200 to 224. Half is carried by free paths of over 40 nm, in modes that hold 0.78% of the heat capacity. Half is carried by phonons that are faster than 2.1 km/s, and half by those that live longer than 19 ps. These medians follow whichever modes still carry the heat, so more scattering can raise them.", "By frequency, in steps of 20 cm⁻¹ from zero, the shares of the heat are 14, 38, 32, 6, 3 and 3%, with 5% above 120. By branch, counted from the lowest at each wavevector, the first 6 carry 28, 29, 13, 6, 7 and 1%, and the other 90 together 16%.", "These are the 8 modes with the largest shares of the heat on this mesh of 147 wavevectors, each with its number of equivalent wavevectors, its frequency, speed and lifetime, and their joint share: branch 2 at q = (1/3, 1/7, 1/7), ×8, 30 cm⁻¹, 2.5 km/s, 23 ps, 2.9%; branch 3 at q = (0, 0, 1/7), ×2, 36 cm⁻¹, 4.6 km/s, 20 ps, 2.7%; branch 1 at q = (1/3, 1/7, 1/7), ×8, 28 cm⁻¹, 2.2 km/s, 27 ps, 2.6%; branch 1 at q = (0, 1/7, 1/7), ×4, 21 cm⁻¹, 2.2 km/s, 51 ps, 2.6%; branch 1 at q = (0, 1/7, 0), ×2, 14 cm⁻¹, 2.3 km/s, 110 ps, 2.6%; branch 2 at q = (0, 1/7, 0), ×2, 15 cm⁻¹, 2.4 km/s, 94 ps, 2.6%; branch 3 at q = (0, 1/7, 1/7), ×4, 41 cm⁻¹, 4.0 km/s, 15 ps, 2.5%; branch 2 at q = (0, 0, 1/7), ×2, 16 cm⁻¹, 2.2 km/s, 77 ps, 2.3%. The modes nearest Γ also stand for the longer waves that the mesh misses, so their shares, and those of the lowest frequencies, depend on the mesh. The four-phonon rates are sampled at random, so the lifetime and share of a mode that is scattered mostly that way can be far off.", "It would be 25% higher without four-phonon scattering, 1% higher with one isotope of each element, and the same by relaxation times, which treat every collision as resisting the flow. Tunnelling between modes gives 9% of it, or 0.23 W/(m K), which is left out of the shares of the heat above. Our own correction for the longest sound waves, which phono3py's mesh samples poorly, gives 15% of the conductivity. In grains of 100 nm, whose walls scatter every phonon, it is 1.79 W/(m K), or 68% as much. That includes 0.23 W/(m K) of tunnelling, which was calculated again with the walls' scattering added to the modes' widths. Of the heat in those grains, tunnelling aside, half is carried below 44 cm⁻¹ and nine tenths below 106, and the lowest three branches carry 60%. With tunnelling, the conductivity within such a grain is 1.49 W/(m K) along a, 1.66 along b and 2.22 along c. Tunnelling isn't calculated again for the mean values without four-phonon scattering and with one isotope of each element, but is held at 0.23 W/(m K).", "By the fitted force constants, the lowest optical mode at Γ is 45 cm⁻¹, moving the atoms mostly along b, with 48% of its kinetic energy on Sn, 36% on S (12% on S3 and 10% on S4) and 12% on Mn; and the lowest mode of the waves that double the cell, at q = (1/2, 0, 0), is 27 cm⁻¹, moving the atoms mostly along b, with 40% of its kinetic energy on Sn, 39% on S (10% on S4 and 10% on S3) and 17% on Mn. Under 40 cm⁻¹ the fit can be off by tens of cm⁻¹, and can hide a weak instability. A mode can be low because its atoms are heavy, so these shares needn't show which atom is held most loosely.", "A separate calculation of its harmonic spectrum, by frozen waves, found no imaginary mode at its own wavevectors.", "The remaining notes are on the crystal's structure and ground state.", "Without a U, the gap in r²SCAN of a compound with moments on an open d shell can be several times too narrow."]}, "run_times": {"this_property": ["Drawing of randomly displaced supercells: 4 s on 4 vCPUs (AMD EPYC).", "r²SCAN single point, 74 runs (spin-polarised): from 24 s (96 atoms, 3 k-points) to 4.4 min (160 atoms, 2×2×2 k-mesh) on 16 vCPUs (Intel Xeon), summing to 1.9 h.", "PBEsol+U single point (32 atoms, 18 k-points, spin-polarised): 72 s on 4 vCPUs (Intel Xeon).", "PBEsol+U single point (32 atoms, 60 k-points, spin-polarised): 63 s on 16 vCPUs (Intel Xeon).", "PBEsol+U relaxation (32 atoms, 18 k-points, spin-polarised, 5 steps): 42 s on 16 vCPUs (Intel Xeon).", "PBEsol+U single point with band energies, 2 runs (32 atoms, 60 k-points, spin-polarised): 28 s (bands at 5 k-points) and 2.4 min (bands at 44 k-points) on 16 vCPUs (Intel Xeon).", "PBEsol+U DFPT permittivity and Born charges with their ground state (32 atoms, 24 k-points, further k-points of its own for the field's response, spin-polarised): 4.8 min on 16 vCPUs (Intel Xeon).", "phono3py and FourPhonon, phonon Boltzmann transport with three-phonon scattering and randomly sampled four-phonon processes, after a fit of force constants to given forces (32 atoms, 147 three-phonon q-points): 13 min on 16 vCPUs (AMD EPYC).", "Together these used 37 vCPU-hours."]}}